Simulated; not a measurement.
{"formula": "EuCrO4", "space_group": "I4_1/amd", "property": "relaxed structure and formation energy", "method": {"name": "r²SCAN", "program": "dft", "known_error": "On oxides and halides in our tests, it missed measured formation enthalpies by 0.07 eV per atom and volumes by 1% on average. Its competing phases and elements may have used any of our builds. Put on one zero, their energies agreed within 0.13 meV per atom in nine of ten, but about one magnetic run in fifty ended in another state."}, "notes": ["A learned potential took the relaxation's first steps, and DFT finished it. No distortion of lower symmetry was looked for, except any that an order of spins or orbitals brings, so the crystal may be unstable against one.", "The hull is built from a list of measured and predicted phases of these elements, in the same method. Most of those were relaxed by a learned potential and then loosely by DFT, which in a few left the potential's cell as it was.", "In our tests the cohesive energies of 22 transition metals missed by 0.4 eV per atom on average, and a compound carries its elements' errors in proportion.", "r²SCAN can make the volume of a compound of divalent Eu 5% too small. It also binds trivalent Eu too weakly, by about 0.6 eV for each Eu atom beyond its usual error, in our test against measurement.", "r²SCAN can give a metal moments that are too large, or that the real one lacks, and can choose the wrong order."], "caution": "Some of these results are doubtful; see the notes after them.", "values": {"formation_energy_eV_per_atom": -2.618, "energy_above_hull_meV_per_atom": 0, "cohesive_energy_eV_per_atom": 5.46, "band_gap_eV": 0.0, "states_at_fermi_level_per_eV_per_atom": 0.58, "unenhanced_sommerfeld_coefficient_mJ_per_K2_per_mol_of_atoms": 1.37, "density_g_per_cm3": 5.2, "volume_Å3_per_atom": 14.26, "magnetic_order": "ferromagnetic", "kind_of_order_is_decided_in_this_method": true, "net_moment_μB_per_formula_unit": 7.0, "dimensions_of_bonding": 3, "is_polar": false, "nearest_neighbours_Å": {"Cr–O": 1.67, "Eu–O": 2.42}, "neighbours": {"Eu": "8 O (4 at 2.42 and 4 at 2.53 Å) [distorted EuO₈ triangular dodecahedron]", "Cr": "4 O at 1.67 Å [CrO₄ tetrahedron, angles 104 to 112°]", "O": "1 Cr at 1.67 Å and 2 Eu at 2.42 and 2.53 Å"}, "shortest_distances_of_other_pairs_Å": {"Eu–Cr": 3.19, "Eu–Eu": 4.0, "Cr–Cr": 4.0}, "lowest_mixture_of_other_formulas": [{"formula": "Eu2Cr3O12", "space_group": "Fddd", "share_of_atoms": 0.472, "formation_energy_eV_per_atom": -2.265, "structure_is_by_analogy": true}, {"formula": "EuCrO3", "space_group": "Pnma", "share_of_atoms": 0.278, "formation_energy_eV_per_atom": -2.88, "structure_is_from": "the Materials Project"}, {"formula": "Eu2CrO6", "space_group": "C2/c", "share_of_atoms": 0.25, "formation_energy_eV_per_atom": -2.635, "structure_is_by_analogy": true}], "energy_above_that_mixture_meV_per_atom": -90}, "measured": ["Measured at an unlisted temperature: a = 7.223 Å and c = 6.330 Å (Comptes Rendus Hebdomadaires des Seances de l'Academie des Sciences 259, 411, 1964; COD 1008135). The relaxed volume is 3.6% larger. In the measured cell, the relaxed fractional coordinates put every atom within 0.05 Å of its measured place.", "Measured: volume 13.76 Å³/atom (diffraction)."], "structure": {"origin_choice": 2, "cell": {"a": 7.328, "c": 6.371}, "sites": [["Eu", "4a", 0, 0.75, 0.125], ["Cr", "4b", 0, 0.25, 0.375], ["O", "16h", 0, 0.071, 0.2138]], "relaxed_in": "r²SCAN", "before_relaxation": {"source": "a measured one from the Crystallography Open Database", "space_group": "I4_1/amd", "origin_choice": 2, "cell": {"a": 7.223, "c": 6.33}, "sites": [["Eu", "4a", 0, 0.75, 0.125], ["Cr", "4b", 0, 0.25, 0.375], ["O", "16h", 0, 0.068, 0.207]]}}, "notes_on_the_results": {"notes": ["The states at the Fermi level are averaged over about 0.1 eV. Its bands overlap so little that this average may be what gives it most of them, so they and the Sommerfeld coefficient are only rough.", "Through its 8 O, Eu shares edges with 4 Eu and 2 Cr, and corners with 4 Cr. Through its 4 O, Cr shares edges with 2 Eu, and corners with 4 Eu.", "The formation energy is relative to distorted bcc Eu (antiferromagnetic in r²SCAN), antiferromagnetic bcc Cr and O₂ molecules.", "Another structure of this formula, one built by analogy with a form of EuMoO₄, in space group I4_1/a, lies 17 meV per atom above the crystal.", "The relaxed crystal is itself among the listed phases, one from the Materials Project, and the Materials Project or the COD lists a sample in its space group.", "Its Eu has a moment of about 6 μB, which marks it as trivalent, or nearly so. The real trivalent ion has no moment in its ground state, since its orbital moment, which is left out here, cancels its spin. r²SCAN also puts its one empty majority-spin 4f level at or just above the Fermi level, which closes any real gap or makes it far too narrow.", "The Cr ions lie on a symmetry axis and, by a rough count from the net moment, may have their d level partly filled, and no run started from a Jahn–Teller distortion that alternates from ion to ion. So r²SCAN could have missed a gap that needs such a distortion, or an order of the orbitals or charges.", "It has no gap, as the valence and conduction bands overlap, by at least 0.14 eV. r²SCAN puts europium's filled 4f states too high, which often closes a gap, and then makes its magnetic order unreliable. In that functional the crystal's electrons nearly fill whole bands, so the real one may well be a semiconductor."]}, "run_times": {"relaxation_and_ground_state": ["r²SCAN single point, 7 runs (12 atoms, spin-polarised): from 11 s (45 k-points) to 25 s (192 k-points, light settings) on 4 vCPUs (AMD EPYC), summing to 2.1 min.", "r²SCAN single point, 7 runs (spin-polarised): from 9 s (12 atoms, 8×8×8 k-mesh) to 32 s (24 atoms, 256 k-points) on 16 vCPUs (AMD EPYC), summing to 1.8 min.", "r²SCAN relaxation, 3 runs (spin-polarised): from 13 s (12 atoms, 6×6×6 k-mesh, 7 steps) to 26 s (24 atoms, 108 k-points, 5 steps) on 16 vCPUs (AMD EPYC), summing to 55 s.", "r²SCAN single point, 5 runs (12 atoms, spin-polarised, light settings): from 27 s (144 k-points) to 2.2 min (192 k-points) on 4 vCPUs (AMD EPYC), summing to 5.8 min.", "r²SCAN single point, 4 runs (24 atoms, spin-polarised, light settings): from 41 s (96 k-points) to 3.4 min (108 k-points) on 16 vCPUs (AMD EPYC), summing to 8.0 min.", "r²SCAN single point with band energies, 2 runs (12 atoms, 8×8×8 k-mesh, spin-polarised): 10 s (bands at 8 k-points) and 18 s (bands at 146 k-points) on 16 vCPUs (AMD EPYC).", "Together these used 3.5 vCPU-hours."]}}